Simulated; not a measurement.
{"material": "amorphous Sn₀.₆Al₀.₄O₁.₈ on GaN", "family": "amorphous insulators on GaN and silicon carbide", "design": {"channel": "GaN", "host": "Sn", "guest": "Al", "share": 0.4, "nitrogen": 0}, "what": "one cell of amorphous Sn₀.₆Al₀.₄O₁.₈", "formula": "Al16Sn24O72", "method": "Quenched from the melt with the learned potential PET-MAD, which also gave the vibrations, and relaxed with its cell in r²SCAN (our DFT code). The gap with vibrations is from one snapshot, so its difference from the gap at rest is noisy. A gap is at Γ. It passes over one filled level for every 20 anions, and up to as many empty ones that are spread over fewer than ten atoms. The optical permittivity is from r²SCAN in VASP.", "check_against_measurements": {"summary": "Barriers for holes were compared with 18 photoemission values from three groups, mostly of simple oxides on GaN. A change of insulator within one group's values was 0.63 eV off, against 1.03 eV for predicting no change, but among the metal oxides alone it was hardly better than predicting no change. Barriers for electrons failed the same check (1.6 eV off, no better than no change), and oxynitrides, the interface's own dipole and the other properties are unchecked.", "properties": {"barrier for holes": {"bar": "missed, with an error in a change of 0.63 eV, where 0.5 was allowed and predicting no change gives 1.03", "least_change_taken_as_resolved": "0.65 eV"}}, "failed": {"barrier for electrons": "an error in a change of 1.63 eV, against a bar of 0.50 and 1.60 for predicting no change"}}, "known_limit": "Against 12 measured cases on GaN and SiC, ten of this method's conduction edges were within about 0.8 eV, as often high as low. MgO's was about 3 eV too low, and that of an oxide of Al and Ti 1.5 eV too high. So a change in the barrier for electrons between insulators was no better than predicting none.", "caveats": ["By our own rule, a cell is partly crystallised if its cations' strongest Bragg peak is over half a perfect crystal's. Glassy ones have 0.15 to 0.4 of it, and some lie between.", "The hybrid's gaps of these glasses can miss those of real films by about 2 eV either way. Silica's is 9.9 eV against a measured 8.9 (Afanas'ev and Stesmans, 2000), and MgO's barriers on GaN are 2.3 eV for holes and 0.1 for electrons, against a measured 1.2 and 2.8 (Supardan and colleagues, 2019)."], "quench_ps": 14.7, "partly_crystallised": false, "density_g_cm3": 4.678, "optical_permittivity_zz": 3.282, "gap_ev": {"r2scan": 2.084, "hse06": 3.17, "dielectric_dependent_pbe0": 4.451, "dielectric_dependent_pbe0_with_vibrations": 4.188}, "cations": {"Al": {"anions_around": 4.375, "median_bond_angstrom": 1.795}, "Sn": {"anions_around": 5.583, "median_bond_angstrom": 2.05}}, "largest_force_left_ev_angstrom": 0.048, "structure_from_learned_potential": {"lattice_angstrom": [[11.653, 0.0, 0.0], [0.0, 11.653, 0.0], [0.0, 0.0, 11.653]], "sites_fractional": [["O", 0.9808, 0.306, 0.4216], ["O", 0.876, 0.4312, 0.2285], ["O", 0.1358, 0.9731, 0.5899], ["Sn", 0.7531, 0.7171, 0.385], ["Al", 0.3723, 0.6541, 0.2465], ["O", 0.1595, 0.415, 0.9616], ["O", 0.721, 0.709, 0.562], ["Sn", 0.0691, 0.8015, 0.6103], ["Al", 0.0524, 0.0889, 0.6477], ["O", 0.2506, 0.9263, 0.9699], ["Al", 0.2678, 0.893, 0.2542], ["O", 0.8755, 0.8479, 0.1842], ["O", 0.2004, 0.0631, 0.8005], ["Al", 0.3803, 0.2482, 0.463], ["Al", 0.4602, 0.8806, 0.7249], ["Al", 0.8875, 0.5782, 0.1914], ["Sn", 0.8437, 0.2907, 0.5713], ["O", 0.6057, 0.3264, 0.8021], ["Sn", 0.1166, 0.3405, 0.5479], ["O", 0.7156, 0.9906, 0.6627], ["O", 0.0733, 0.7927, 0.438], ["O", 0.1229, 0.9217, 0.2225], ["Sn", 0.4251, 0.1659, 0.1881], ["Sn", 0.625, 0.6734, 0.1068], ["O", 0.3276, 0.78, 0.175], ["O", 0.6738, 0.5716, 0.4068], ["O", 0.7856, 0.2332, 0.2094], ["Al", 0.9902, 0.1386, 0.3908], ["O", 0.2306, 0.2808, 0.4335], ["O", 0.3142, 0.2535, 0.8298], ["O", 0.8197, 0.8666, 0.4051], ["O", 0.7203, 0.3313, 0.0275], ["O", 0.408, 0.4997, 0.8023], ["O", 0.7553, 0.1613, 0.9213], ["O", 0.386, 0.7706, 0.8193], ["Sn", 0.757, 0.9568, 0.2647], ["Sn", 0.9843, 0.8626, 0.3179], ["O", 0.9498, 0.1399, 0.5457], ["O", 0.147, 0.1267, 0.034], ["O", 0.3375, 0.1015, 0.522], ["O", 0.1213, 0.8053, 0.7731], ["Al", 0.166, 0.5733, 0.5813], ["O", 0.2419, 0.6351, 0.9791], ["O", 0.0295, 0.6178, 0.6357], ["O", 0.8288, 0.4617, 0.858], ["O", 0.4258, 0.1438, 0.0196], ["Sn", 0.3256, 0.1436, 0.6895], ["Sn", 0.2394, 0.4051, 0.3094], ["O", 0.9794, 0.0543, 0.7759], ["O", 0.7992, 0.9133, 0.8566], ["Sn", 0.328, 0.7785, 0.9878], ["O", 0.6603, 0.7825, 0.2436], ["O", 0.4305, 0.8377, 0.5887], ["O", 0.0196, 0.1989, 0.2413], ["O", 0.1554, 0.2039, 0.6437], ["Al", 0.773, 0.6003, 0.9113], ["Al", 0.3457, 0.7675, 0.4936], ["O", 0.7694, 0.7263, 0.007], ["Al", 0.6658, 0.5635, 0.5686], ["O", 0.8207, 0.6677, 0.781], ["O", 0.4963, 0.7407, 0.0083], ["Sn", 0.5152, 0.4063, 0.6928], ["O", 0.3181, 0.0304, 0.2157], ["O", 0.3958, 0.6637, 0.3935], ["O", 0.5522, 0.4608, 0.5326], ["O", 0.1345, 0.0807, 0.3826], ["O", 0.4231, 0.0239, 0.7642], ["O", 0.9159, 0.0272, 0.3209], ["O", 0.7423, 0.5509, 0.1394], ["O", 0.6485, 0.0406, 0.3546], ["Sn", 0.2616, 0.4177, 0.8314], ["Sn", 0.5212, 0.6603, 0.8335], ["Sn", 0.2874, 0.1041, 0.9431], ["Sn", 0.0931, 0.9408, 0.864], ["O", 0.9796, 0.3788, 0.6466], ["O", 0.3931, 0.4032, 0.3826], ["Al", 0.7389, 0.3163, 0.8711], ["Sn", 0.1443, 0.5371, 0.0811], ["O", 0.2688, 0.5485, 0.2101], ["Al", 0.7208, 0.1723, 0.0741], ["O", 0.9915, 0.6031, 0.0866], ["Al", 0.9806, 0.3386, 0.2678], ["O", 0.6253, 0.5778, 0.9428], ["O", 0.5952, 0.8058, 0.7652], ["O", 0.4748, 0.1986, 0.3545], ["Al", 0.7408, 0.3896, 0.1662], ["Sn", 0.6537, 0.2076, 0.3269], ["O", 0.1532, 0.4878, 0.4565], ["Sn", 0.8452, 0.8828, 0.0171], ["O", 0.8092, 0.2426, 0.7331], ["O", 0.2296, 0.706, 0.5737], ["O", 0.6233, 0.3767, 0.2681], ["O", 0.5909, 0.1661, 0.1609], ["O", 0.5953, 0.5679, 0.7078], ["O", 0.2907, 0.884, 0.4035], ["O", 0.204, 0.4526, 0.6722], ["Sn", 0.8018, 0.0727, 0.7814], ["O", 0.8986, 0.6625, 0.3137], ["O", 0.7846, 0.4686, 0.5972], ["O", 0.4121, 0.2847, 0.6133], ["Sn", 0.5335, 0.4919, 0.3573], ["Sn", 0.1559, 0.1083, 0.2016], ["Al", 0.2295, 0.0063, 0.4738], ["O", 0.7533, 0.0136, 0.0969], ["O", 0.9144, 0.8575, 0.6369], ["O", 0.0094, 0.906, 0.0012], ["Sn", 0.7596, 0.8243, 0.6954], ["O", 0.2766, 0.2566, 0.2085], ["O", 0.7129, 0.2623, 0.4757], ["O", 0.0976, 0.4196, 0.215], ["O", 0.5043, 0.5884, 0.2082], ["Sn", 0.9004, 0.5286, 0.7071]]}, "structure_after_r2scan": {"lattice_angstrom": [[11.982, 0.08, 0.162], [0.08, 11.548, -0.211], [0.162, -0.211, 11.377]], "sites_fractional": [["O", 0.9823, 0.307, 0.4186], ["O", 0.8818, 0.4298, 0.2217], ["O", 0.1317, 0.9766, 0.5879], ["Sn", 0.7422, 0.7262, 0.384], ["Al", 0.3695, 0.6445, 0.2398], ["O", 0.1541, 0.4062, 0.9577], ["O", 0.7237, 0.7092, 0.5646], ["Sn", 0.0652, 0.8081, 0.6161], ["Al", 0.0574, 0.0978, 0.6543], ["O", 0.2513, 0.9133, 0.9684], ["Al", 0.2597, 0.884, 0.2528], ["O", 0.8719, 0.846, 0.1864], ["O", 0.2044, 0.0604, 0.7937], ["Al", 0.3769, 0.2498, 0.4626], ["Al", 0.4609, 0.8776, 0.7247], ["Al", 0.8873, 0.5798, 0.1935], ["Sn", 0.849, 0.2936, 0.5682], ["O", 0.6113, 0.3271, 0.8008], ["Sn", 0.117, 0.3446, 0.5505], ["O", 0.7166, 0.9946, 0.6635], ["O", 0.0698, 0.7899, 0.4381], ["O", 0.1197, 0.913, 0.2219], ["Sn", 0.4265, 0.1511, 0.1878], ["Sn", 0.6232, 0.6727, 0.1096], ["O", 0.3191, 0.7671, 0.171], ["O", 0.6546, 0.5872, 0.4074], ["O", 0.7807, 0.2341, 0.2106], ["Al", 0.9965, 0.1401, 0.3896], ["O", 0.232, 0.2798, 0.4339], ["O", 0.3226, 0.2529, 0.8367], ["O", 0.811, 0.8745, 0.4101], ["O", 0.7226, 0.338, 0.0282], ["O", 0.4117, 0.4965, 0.8037], ["O", 0.7528, 0.162, 0.9188], ["O", 0.3891, 0.763, 0.8128], ["Sn", 0.7651, 0.9697, 0.271], ["Sn", 0.9779, 0.8555, 0.3213], ["O", 0.9598, 0.146, 0.5494], ["O", 0.1612, 0.1092, 0.0188], ["O", 0.3324, 0.0999, 0.5192], ["O", 0.1053, 0.8191, 0.7843], ["Al", 0.1673, 0.5778, 0.5868], ["O", 0.2433, 0.6172, 0.9706], ["O", 0.0317, 0.623, 0.6408], ["O", 0.8292, 0.4663, 0.8542], ["O", 0.4374, 0.1009, 0.0212], ["Sn", 0.3217, 0.1483, 0.6884], ["Sn", 0.2414, 0.3988, 0.3064], ["O", 0.9824, 0.0665, 0.7836], ["O", 0.8032, 0.9154, 0.8548], ["Sn", 0.3243, 0.7638, 0.9819], ["O", 0.6533, 0.7862, 0.245], ["O", 0.4335, 0.8354, 0.5841], ["O", 0.0225, 0.1928, 0.2318], ["O", 0.1566, 0.2127, 0.6501], ["Al", 0.7707, 0.6033, 0.9088], ["Al", 0.3424, 0.7664, 0.495], ["O", 0.7654, 0.7299, 0.0078], ["Al", 0.6685, 0.5619, 0.5653], ["O", 0.8174, 0.6728, 0.7792], ["O", 0.4907, 0.7362, 0.0093], ["Sn", 0.5198, 0.4019, 0.693], ["O", 0.3147, 0.0205, 0.2178], ["O", 0.3927, 0.6545, 0.3917], ["O", 0.5593, 0.4517, 0.5298], ["O", 0.137, 0.0837, 0.3786], ["O", 0.4154, 0.0234, 0.7709], ["O", 0.9199, 0.027, 0.3273], ["O", 0.7451, 0.5558, 0.147], ["O", 0.6427, 0.0479, 0.3506], ["Sn", 0.267, 0.4211, 0.8351], ["Sn", 0.5284, 0.6638, 0.8359], ["Sn", 0.3094, 0.0804, 0.9293], ["Sn", 0.0927, 0.9614, 0.8818], ["O", 0.9796, 0.3835, 0.6479], ["O", 0.3901, 0.4026, 0.382], ["Al", 0.741, 0.3189, 0.8694], ["Sn", 0.1425, 0.5299, 0.0825], ["O", 0.2711, 0.5377, 0.2034], ["Al", 0.7179, 0.1761, 0.0728], ["O", 0.9989, 0.6089, 0.0971], ["Al", 0.9835, 0.336, 0.2621], ["O", 0.6286, 0.5782, 0.9443], ["O", 0.5942, 0.8113, 0.7674], ["O", 0.4723, 0.195, 0.3547], ["Al", 0.7441, 0.3936, 0.1711], ["Sn", 0.6471, 0.2163, 0.3285], ["O", 0.1543, 0.4891, 0.4574], ["Sn", 0.842, 0.8849, 0.0175], ["O", 0.8144, 0.2463, 0.7322], ["O", 0.2272, 0.7115, 0.5776], ["O", 0.6276, 0.3855, 0.2777], ["O", 0.5859, 0.1807, 0.156], ["O", 0.5981, 0.5658, 0.7072], ["O", 0.2852, 0.8779, 0.4041], ["O", 0.2045, 0.4577, 0.6768], ["Sn", 0.8108, 0.0744, 0.7769], ["O", 0.8899, 0.6652, 0.3222], ["O", 0.7916, 0.4733, 0.5864], ["O", 0.4126, 0.2844, 0.6134], ["Sn", 0.5226, 0.4995, 0.3607], ["Sn", 0.1582, 0.0991, 0.1923], ["Al", 0.2249, 0.0072, 0.4708], ["O", 0.7517, 0.0171, 0.1001], ["O", 0.9114, 0.8616, 0.6335], ["O", 0.9954, 0.936, 0.014], ["Sn", 0.7597, 0.8284, 0.6952], ["O", 0.2814, 0.2479, 0.1996], ["O", 0.7218, 0.2538, 0.4778], ["O", 0.1014, 0.4134, 0.2155], ["O", 0.5018, 0.583, 0.201], ["Sn", 0.9011, 0.5352, 0.7022]]}, "run_times": ["r²SCAN and HSE06 on the channel's crystal in our DFT code (4 atoms): 11 s on 16 vCPUs (Intel Xeon).", "melt, quench and vibrations of the glass with PET-MAD, 6 runs (112 atoms): 1,920 to 2,768 s each on 4 vCPUs (AMD EPYC).", "r²SCAN relaxation of the glass in our DFT code, 6 runs (112 atoms): 139 to 294 s each on 16 vCPUs (AMD EPYC, Intel Xeon).", "levels of the glass in our DFT code, once with HSE06 and twice with dielectric-dependent PBE0, 6 runs (112 atoms): 239 to 422 s each on 16 vCPUs (AMD EPYC, Intel Xeon).", "melt and quench of the insulator on the channel with PET-MAD, 10 runs (303 atoms): 1,075 to 1,761 s each on 16 vCPUs (AMD EPYC).", "r²SCAN relaxation of the stack in our DFT code, 10 runs (393 atoms): 393 to 1,209 s each on 16 vCPUs (Intel Xeon)."]}